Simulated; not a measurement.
{"formula": "HgNpO2(TeO3)2", "space_group": "C2/m", "property": "magnetic ground state among collinear orders", "method": {"name": "r²SCAN+rVV10", "program": "dft", "known_error": "On compounds of Ce, Yb and the actinides in our tests, it told rightly whether a magnet has a net moment or is an antiferromagnet in 29 of 41, and gave moments to 30 of 43 that have no magnetic order."}, "notes": ["The moments are spins alone, and a site's is that within a sphere whose radius is about 0.4 of its atom's shortest bond.", "A label such as O2 counts that element's sites, in the structure's order.", "The values with spin–orbit coupling rest on a further run, with no atom moved and the spins started along c. All the others leave it out. A small change in an actinide's spin doesn't show that the coupling matters little.", "A partly filled 5f shell has several states in r²SCAN, and a calculation can end in one that is up to 0.1 eV per atom above the lowest, with another gap and another ranking of the magnetic orders.", "The moments on neptunium are the spins alone, without the orbital moment, which opposes the spin and is usually as large or larger. The real moments on neptunium, and their order, may be quite different, or they may vanish.", "r²SCAN puts the filled 5f levels of neptunium too high and the empty ones too low, so the real gap may be much wider than r²SCAN's, as it was by 1.5 to 2 eV in our tests of three dioxides.", "With spin–orbit coupling a gap in r²SCAN+rVV10 is usually too narrow, so it needn't be nearer the real one than the gap without."], "caution": "Some of these results are doubtful; see the notes after them.", "structure": {"cell": {"a": 12.505, "b": 5.887, "c": 5.469, "beta": 112.15}, "sites": [["Hg", "2a", 0, 0, 0], ["Np", "2d", 0, 0.5, 0.5], ["Te", "4i", 0.216, 0, 0.7071], ["O", "4i", 0.1624, 0, 0.9879], ["O", "4i", 0.4356, 0, 0.1489], ["O", "8j", 0.1234, 0.2285, 0.4867]], "relaxed_in": "r²SCAN+rVV10", "starting_structure": "a calculated one from the Alexandria database"}, "values": {"magnetic_order": "antiferromagnetic", "kind_of_order_is_decided_in_this_method": false, "net_moment_μB_per_formula_unit": 0.0, "site_moments_μB": {"Np": [0.81, -0.81], "O2": [0.03, -0.03]}, "with_spin_orbit": {"sizes_of_spin_moments_μB": {"Np": 0.75}}, "without_it_on_the_same_k_points": {"sizes_of_spin_moments_μB": {"Np": 0.81}}, "list_of_orders": [{"order": "the ground state's order (spins opposed in all of the Np–Np pairs at 5.47 Å, none at 5.89 Å and none at 6.91 Å)", "energy_meV_per_magnetic_atom": -0.3}, {"order": "spins opposed in none of the Np–Np pairs at 5.47 Å, none at 5.89 Å and all at 6.91 Å", "energy_meV_per_magnetic_atom": -0.3}, {"order": "spins opposed in none of the Np–Np pairs at 5.47 Å, all at 5.89 Å and half at 6.91 Å", "energy_meV_per_magnetic_atom": -0.2}, {"order": "spins opposed in all of the Np–Np pairs at 5.47 Å, all at 5.89 Å and half at 6.91 Å", "energy_meV_per_magnetic_atom": -0.2}, {"order": "parallel spins", "energy_meV_per_magnetic_atom": 0}]}, "ground_state": {"method": "r²SCAN+rVV10", "program": "dft", "energy_above_hull_meV_per_atom": 8}, "notes_on_the_results": {"notes": ["By their coarse meshes of k-points, the list's energies can be several meV off.", "The lowest orders that were compared lie within 1 meV per magnetic atom of each other, so in this method the crystal would order only below about 10 K, if at all, unless other pairs of spins couple more strongly.", "The magnetic order is undecided, since the lowest states are too close to rank with confidence. One of them has a net moment of 1.0 μB per formula unit, and the values are for another. Spins are opposed in all of the Np–Np pairs at 5.47 Å and in none at 5.89 Å. The spins form alternating (001) layers, 5.1 Å apart.", "This is the lowest state found from seven collinear starts. The list's distances and energies, per Np, are from rougher runs with fewer k-points, on the structure relaxed from parallel spins. With the full k-points, and relaxed only where that promised a gain, this state lies 0.3 meV per Np below parallel spins. Relaxing this order promised next to no gain, so its structure is the one to which the parallel start relaxed. In the rougher runs, an opposed order at −0.2 meV per Np has a gap in r²SCAN+rVV10 that is 0.12 eV wider than parallel spins'. The list leaves out further states, from +0.1 up."]}}